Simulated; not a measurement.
{"formula": "Zr2Pt2In", "space_group": "P4/mbm", "property": "plasma frequency and Fermi velocity", "method": {"name": "r²SCAN", "program": "The DFT code and BoltzTraP2 26.3.1", "known_error": "In our tests on 28 metals, its plasma frequencies missed the measured ones by 13% in the median and were mostly too high, most of all in the magnets Fe and FeSn, at 1.7 and 2.6 times the measured."}, "notes": ["BoltzTraP2 interpolated the bands from 686 irreducible k-points. The sums over the Fermi surface are at 300 K, without spin–orbit coupling. The plasma frequency is Drude's, unscreened. All electrons are taken to have one mean free path λ, which isn't calculated. Correlations that make electrons heavier are left out."], "caution": "The crystal's structure or ground state is in some doubt; see the notes after the results.", "values": {"plasma_frequency_eV": 4.21, "rms_fermi_velocity_1e5_m_per_s": 5.56, "resistivity_times_mean_free_path_1e-16_ohm_m2": 16.3, "lowest_plasma_frequency_eV": 2.78, "highest_plasma_frequency_eV": 6.14, "resistivity_times_mean_free_path_along_best_axis_1e-16_ohm_m2": 8.32, "resistivity_times_mean_free_path_along_worst_axis_1e-16_ohm_m2": 31.2}, "structure": {"cell": {"a": 7.573, "c": 3.401}, "sites": [["Zr", "4g", 0.1686, 0.6686, 0], ["Pt", "4h", 0.3699, 0.8699, 0.5], ["In", "2b", 0, 0, 0.5]], "relaxed_in": "r²SCAN", "starting_structure": "a calculated one from the Alexandria database"}, "ground_state": {"method": "r²SCAN", "program": "dft", "energy_above_hull_meV_per_atom": 14, "magnetic_order": "none"}, "notes_on_the_results": {"notes": ["The plasma frequency is 2.78 eV in the ab plane and 6.14 along c, with a root mean square of 4.21. On their own k-mesh, these sums have 0.43 states per eV and atom at the Fermi level.", "The resistivity times λ is 31.2 × 10⁻¹⁶ Ω m² in the ab plane and 8.32 along c, with a harmonic mean of 16.3.", "The remaining notes are on the crystal's structure and ground state.", "The crystal lies 14 meV per atom above another structure of this formula, one from our own calculations in space group P4_2/mnm."]}, "run_times": {"this_property": ["r²SCAN single point with band energies (10 atoms, 216 k-points, bands at 54 k-points): 16 s on 4 vCPUs (AMD EPYC).", "r²SCAN single point with band energies, 6 runs (10 atoms, 216 k-points): from 9 s (bands at 120 k-points) to 54 s (bands at 320 k-points) on 16 vCPUs, summing to 2.2 min.", "BoltzTraP2, band interpolation and Boltzmann transport, 4 runs (10 atoms, 8 bands): from 4 s (54 irreducible k-points) to 7 s (686 irreducible k-points) on 4 vCPUs (AMD EPYC), summing to 22 s.", "Together these used 37 vCPU-minutes."]}}